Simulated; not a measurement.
{"subject": "Segregation of Cu to the coincidence interface of Mo(110) with N-terminated WC-type TaN(0001)", "series": ["Guests at the coincidence interface of Mo(110) with N-terminated WC-type TaN(0001), in which the guest changes", "Cu at the interfaces of Mo (bcc), in which the other material or the faces that meet changes"], "method": "Plane-wave PAW r²SCAN, at a cutoff of 510 eV, with no spin–orbit coupling, zero-point energy or entropy. The periodic cell has 187 sites and one guest for every 1.05 nm² of the interface, 7.7 Å from its images. Its size is fixed, and its second interface, whose atoms are held, is 12.6 Å away across the Mo. The learned potential PET-MAD proposed forms at the interface from 44 starts. r²SCAN relaxed 17 of those forms, mostly the likeliest to be lowest. The perfect crystal, in a cell of 128 sites, was searched likewise. The starts had the guest both on sites and in holes, and an atom that it replaces goes to the perfect crystal. A guest beside a vacancy wasn't tried, and a large one may lie lower there. Nor was it tried on the sites of the TaN or inside that, where it may lie lower. Relaxations ran to 0.015 eV/Å, looser than the program's default, on 3 k-points with a Gaussian smearing of 0.25 eV. Each energy is a single point on 24 k-points, at a smearing of 0.15 eV, with a search for lower electronic states, extrapolated to no smearing. In those the program solves a few k-points and interpolates to the rest, which isn't its default, and the search's trials take a coarser mesh. The other cells' meshes are about as dense. The other methods are such single points on r²SCAN's lowest structures, scaled to their own volume of Mo: PBEsol (480 eV, lengths × 0.9932) and RPBE (480 eV, lengths × 1.008). Neighbours are an element's atoms up to 1.25 times as far as its nearest. A segregation energy is a form's energy less that of the guest's lowest form in the perfect crystal, so a negative one means that the interface binds it. Whether the guest would dissolve or precipitate isn't tested.", "known_errors": "In our tests on 6 cases at interfaces, twice the area moved the lowest segregation energy by 0.04 eV on average (8% of the mean size, and at most 0.11 eV), and the change in the work of separation by 0.07 eV on average (8% of the mean size, and at most 0.18 eV). Harder searches on other potentials found a form over 0.05 eV lower, in the bulk or at the interface, in none of 20 random cases, and on the faces in 4 of 20. None of those tests had a compound wire or SiO2. ", "lab_check": "Too few measurements could be compared to pass or fail our segregation energies at interfaces. Against the only one, a loosely measured enthalpy at Al's interface with Al₂O₃, r²SCAN bound the guest too weakly, by 57% of the measured size.", "clean_interface": {"method": "r²SCAN", "surface_cells_of_wire_and_partner": [15, 14], "angle_between_their_shortest_lattice_vectors_deg": 0.4, "wire_strain_percent": 0, "partner_principal_strains_percent": [1.4, -0.7], "wire_thickness_A": 12.6, "partner_thickness_A": 10.1, "wire_atoms_in_a_full_layer": 15, "wire_atoms_added_at_the_interface": -1, "wires_outer_layers": [{"atoms": 14, "spacing_from_the_partners_first_layer_A": 1.42}], "pairs_across_the_interface": {"Mo-N": {"shortest_A": 2.14, "within_2.7_A": {"pairs_per_nm2": 39.9, "mean_A": 2.22}}, "Mo-Ta": {"shortest_A": 2.81, "within_3.89_A": {"pairs_per_nm2": 13.3, "mean_A": 2.83}}}, "work_of_separation_J_m2": 5.68, "parted_face": "The faces keep the interface's own arrangement or number of atoms, so they aren't both perfect.", "work_of_adhesion_against_a_perfect_face_J_m2": 5.22, "work_of_parting_one_layer_within_the_wire_J_m2": 5.94, "found_by": "learned potentials' searches over translations and the number of the wire's atoms, with the lowest forms relaxed in r²SCAN. The orientation and termination were chosen, and the interface was kept sharp."}, "in_the_perfect_crystal": [{"form": "in place of Mo", "r²SCAN": {"site_without_the_guest": {"neighbours": "14 Mo at a mean 2.91 Å", "Voronoi_volume_A3": 15.6}, "guest_to_neighbours_A": {"Mo": [2.74, 2.75, 2.75, 2.75, 2.75, 2.75, 2.75, 2.75, 3.1, 3.1, 3.1, 3.1, 3.1, 3.1]}, "guest_Voronoi_volume_A3": 15.7, "largest_move_of_the_host_A": 0.05, "guest_Bader_charge_e": -0.35}}], "at_the_interface": [{"form": "in place of Mo, 3.1 Å from the plane", "such_places_per_nm2": 0.95, "r²SCAN": {"site_without_the_guest": {"neighbours": "13 Mo at a mean 2.90 Å", "Voronoi_volume_A3": 15.9}, "guest_to_neighbours_A": {"Mo": [2.65, 2.66, 2.66, 2.68, 2.69, 2.79, 2.82, 2.98, 2.99, 3.02, 3.06, 3.11]}, "guest_Voronoi_volume_A3": 15.7, "largest_move_of_the_host_A": 0.07, "guest_Bader_charge_e": -0.43, "segregation_energy_eV": -0.44}}, {"form": "in place of Mo, 3.0 Å from the plane", "such_places_per_nm2": 0.95, "r²SCAN": {"site_without_the_guest": {"neighbours": "13 Mo at a mean 2.91 Å", "Voronoi_volume_A3": 16.1}, "guest_to_neighbours_A": {"Mo": [2.65, 2.67, 2.67, 2.68, 2.7, 2.79, 2.81, 2.94, 3.05, 3.06, 3.07, 3.08]}, "guest_Voronoi_volume_A3": 15.8, "largest_move_of_the_host_A": 0.13, "guest_Bader_charge_e": -0.42, "segregation_energy_eV": -0.39}}, {"form": "in place of Mo, 3.0 Å from the plane", "such_places_per_nm2": 0.95, "r²SCAN": {"site_without_the_guest": {"neighbours": "13 Mo at a mean 2.90 Å", "Voronoi_volume_A3": 15.9}, "guest_to_neighbours_A": {"Mo": [2.64, 2.65, 2.66, 2.69, 2.7, 2.79, 2.83, 2.93, 3.01, 3.04, 3.04, 3.13]}, "guest_Voronoi_volume_A3": 15.7, "largest_move_of_the_host_A": 0.14, "guest_Bader_charge_e": -0.43, "segregation_energy_eV": -0.37}}, {"form": "in place of Mo, 3.0 Å from the plane", "such_places_per_nm2": 0.95, "r²SCAN": {"site_without_the_guest": {"neighbours": "13 Mo at a mean 2.88 Å", "Voronoi_volume_A3": 15.8}, "guest_to_neighbours_A": {"Mo": [2.66, 2.68, 2.72, 2.74, 2.75, 2.78, 2.81, 2.83, 2.86, 2.99, 3.15, 3.16, 3.18], "N": [3.65, 4.51, 4.56]}, "guest_Voronoi_volume_A3": 15.7, "largest_move_of_the_host_A": 0.08, "guest_Bader_charge_e": -0.43, "segregation_energy_eV": -0.36}}, {"form": "in place of Mo, 3.0 Å from the plane", "such_places_per_nm2": 0.95, "r²SCAN": {"site_without_the_guest": {"neighbours": "13 Mo at a mean 2.88 Å", "Voronoi_volume_A3": 15.8}, "guest_to_neighbours_A": {"Mo": [2.67, 2.68, 2.73, 2.74, 2.77, 2.78, 2.79, 2.83, 2.85, 3.0, 3.1, 3.16, 3.16], "N": [3.66, 4.53, 4.55]}, "guest_Voronoi_volume_A3": 15.7, "largest_move_of_the_host_A": 0.09, "guest_Bader_charge_e": -0.43, "segregation_energy_eV": -0.36}}, {"form": "in place of Mo, 3.0 Å from the plane", "such_places_per_nm2": 0.95, "r²SCAN": {"site_without_the_guest": {"neighbours": "13 Mo at a mean 2.88 Å and 3 N at a mean 4.24 Å", "Voronoi_volume_A3": 15.8}, "guest_to_neighbours_A": {"Mo": [2.68, 2.68, 2.72, 2.74, 2.76, 2.78, 2.81, 2.81, 2.9, 3.0, 3.06, 3.13, 3.18], "N": [3.66, 4.5, 4.55]}, "guest_Voronoi_volume_A3": 15.7, "largest_move_of_the_host_A": 0.1, "guest_Bader_charge_e": -0.43, "segregation_energy_eV": -0.31}}, {"form": "in place of Mo, 3.0 Å from the plane (the roomiest site)", "such_places_per_nm2": 0.95, "r²SCAN": {"site_without_the_guest": {"neighbours": "13 Mo at a mean 2.92 Å", "Voronoi_volume_A3": 16.3}, "guest_to_neighbours_A": {"Mo": [2.67, 2.68, 2.68, 2.69, 2.72, 2.78, 2.8, 2.88, 3.05, 3.08, 3.1, 3.15, 3.32]}, "guest_Voronoi_volume_A3": 16.0, "largest_move_of_the_host_A": 0.21, "guest_Bader_charge_e": -0.41, "segregation_energy_eV": -0.2}}, {"form": "in place of Mo, 0.7 Å from the plane (the tightest site)", "such_places_per_nm2": 0.95, "r²SCAN": {"site_without_the_guest": {"neighbours": "3 N at a mean 2.22 Å, 10 Mo at a mean 2.95 Å and 1 Ta at a mean 2.83 Å", "Voronoi_volume_A3": 13.5}, "guest_to_neighbours_A": {"N": [2.36, 2.4, 2.49], "Mo": [2.61, 2.63, 2.85, 2.87, 2.89, 2.9, 2.97, 2.97, 3.04], "Ta": [2.93]}, "guest_Voronoi_volume_A3": 14.2, "largest_move_of_the_host_A": 0.09, "guest_Bader_charge_e": 0.03, "segregation_energy_eV": 0.43}}], "lowest_form": {"segregation_energy_eV": {"r²SCAN": -0.44, "PBEsol": -0.4, "RPBE": -0.38}, "agreement": "The methods agree on the sign. In r²SCAN, PBEsol and RPBE the interface binds the guest. They span 0.06 eV, or 14% of the largest."}, "cohesion": {"method": "The cell is parted between its two materials by 13 Å of vacuum, with a dipole correction, and relaxed. The change in the work of separation is the guest's energy on the faces less that in its lowest form at the interface (Rice and Wang's measure), so a positive one strengthens it and a negative one embrittles it. This is ideal brittle parting, with no plasticity, and it matters only as far as the guest gathers there. r²SCAN relaxed 5 of the potential's forms on the faces. Some places that would also draw an added Mo atom out of the perfect crystal aren't counted for an added guest. The two materials stay joined at the cell's second interface.", "lab_check": "This sort missed its lab check, of the sign of a guest's effect on adhesion. With the guest in the lowest form that counted on either face, r²SCAN (in some cases r²SCAN+rVV10) had the right sign in 12 of 13 cases where it lowers a measured adhesion, and in 6 of 11 where it raises one (3 of 11 before we found values on oxides' faces unsound, and stopped counting them). With the guest kept on the wire's face those were 9 of 13 and 9 of 11. Most of the measurements are loose, and a bare face can be far more reactive than a real one.", "doubts": ["Some of these results are doubtful; see the notes after them."], "with_the_guest_on_the_face_of_the_wire": {"form": "in place of Mo, 0.2 Å beneath the outermost plane of the face of Mo", "r²SCAN": {"site_without_the_guest": {"neighbours": "8 Mo at a mean 2.81 Å"}, "guest_to_neighbours_A": {"Mo": [2.56, 2.67, 2.67, 2.71, 2.72, 2.98, 2.99, 3.04]}, "largest_move_of_the_host_A": 0.23, "guest_Bader_charge_e": -0.49, "change_in_work_function_eV": -0.06, "segregation_energy_eV": -1.47}, "change_in_work_of_separation_eV_per_guest": {"r²SCAN": -1.04, "PBEsol": -0.97, "RPBE": -1.02}}, "with_the_guest_on_the_face_of_the_other_material": {"form": "added, 1.0 Å beyond the outermost plane of the face of TaN", "r²SCAN": {"guest_to_neighbours_A": {"N": [1.97, 1.98, 1.98]}, "largest_move_of_the_host_A": 0.08, "guest_Bader_charge_e": 0.85, "change_in_work_function_eV": -0.74}}, "notes_on_the_results": {"doubts": ["So its faces are metastable, and the value of a guest that disturbs them is unsure by up to about 1.5 eV."]}}, "structure": {"about": "The lowest form at the interface, relaxed in r²SCAN, in Å, from the guest outwards. The interface is normal to z.", "cell": [[0.0, 7.718, 0.0], [-13.643, 0.0, 0.0], [0.611, 1.803, 22.695]], "atoms": "Cu 0.00 0.00 0.00; Mo 2.64 -0.03 0.09; Mo -1.29 -0.29 2.31; Mo 0.80 1.23 -2.22; Mo -1.04 2.47 0.00; Mo 0.79 -2.58 0.04; Mo -1.03 -1.40 -2.19; Mo -2.81 -0.19 0.12; Mo 1.62 -1.05 2.28; Mo 0.66 1.76 2.32; Mo 1.67 -1.33 -2.14; Mo 1.68 2.55 0.08; Mo -1.90 1.14 -2.18; Mo -1.93 -2.75 0.04; Mo -0.30 -3.17 2.34; N -0.03 -1.45 3.72; N -1.03 1.37 3.72; Mo -2.28 2.54 2.34; N 1.95 0.76 3.73; Mo 3.51 1.20 -2.14; Mo 3.52 -2.63 0.11; Mo -3.76 2.35 0.03; Mo -0.12 -0.08 -4.43; Mo 3.59 1.28 2.31; Mo -0.12 -3.95 -2.19; Mo -3.73 -1.43 -2.17; Mo -3.26 -2.38 2.36; N -2.96 -0.76 3.74; Mo -4.25 0.41 2.34; Mo 4.45 2.48 0.12; Mo 2.60 -0.10 -4.38; Mo 4.42 -1.39 -2.13; N 2.91 -1.98 3.72; Mo 2.60 -3.94 -2.15; Mo -1.02 2.50 -4.43; N 0.97 3.50 3.71; Mo 0.79 -2.66 -4.41; Mo -2.84 -0.08 -4.41; Mo -4.65 1.14 -2.16; Mo 2.64 3.96 2.31; Mo 4.56 -1.42 2.33; Ta -1.33 -0.28 5.14; Mo 1.70 2.48 -4.41; Mo 5.37 -0.15 0.11; Mo -2.83 -3.99 -2.20; Mo -4.66 -2.79 0.04; Ta 1.60 -0.86 5.13; Mo -1.93 -2.65 -4.43; Ta 0.62 1.89 5.14; N -2.01 -3.55 3.75; Mo -5.57 -0.22 0.05; N -3.95 2.01 3.76; Ta -0.35 -3.06 5.15; N 4.87 0.27 3.76; Ta -2.31 2.50 5.16; Mo 3.49 -2.68 -4.35; N 3.90 3.00 3.76; Mo -3.73 2.46 -4.39; Ta 3.55 1.36 5.16; Mo -5.22 3.18 2.34; Ta -3.28 -2.45 5.17; Mo 4.41 2.44 -4.35; Mo 6.24 1.15 -2.14; Ta -4.25 0.32 5.17; N -0.02 -1.39 6.58; N -1.00 1.37 6.59; Mo 0.81 1.18 -6.68; Mo -6.18 -1.80 2.34; N -4.91 -2.94 3.77; Mo 6.28 -2.76 0.10; Mo 5.33 -0.14 -4.33; Mo -6.46 2.36 0.08; Mo -1.00 -1.35 -6.68; N 1.93 0.81 6.58; Mo -4.65 -2.69 -4.37; Mo 6.48 0.92 2.34; Mo -6.48 -1.43 -2.14; N -5.87 -0.20 3.77; Mo 5.33 -3.98 -2.13; Ta 4.53 -1.38 5.16; Mo 5.52 3.62 2.34; Mo 1.71 -1.43 -6.67; Mo -5.56 -0.14 -4.36; Ta 2.58 4.10 5.14; Mo -1.92 1.23 -6.69; Mo -5.57 -4.01 -2.16; N -2.95 -0.81 6.61; N 5.84 -2.45 3.77; N 2.90 -1.94 6.59; N 0.95 3.56 6.58; Mo 3.53 1.08 -6.61; Mo -0.09 -3.94 -6.69; Mo -3.76 -1.35 -6.67; N -3.93 1.95 6.62; Ta -5.23 3.08 5.18; Mo 4.41 -1.52 -6.54; N -1.98 4.14 6.60; Mo 6.25 -2.72 -4.33; Ta -1.32 -0.28 8.03; Mo -6.47 2.43 -4.35; N 6.81 2.54 3.77; N 4.86 0.28 6.62; Mo -4.69 1.19 -6.64; Mo 2.63 -4.04 -6.66; Ta 1.60 -0.83 8.02; Mo -2.83 -3.92 -6.67; N 3.88 3.03 6.60; Ta 0.63 1.92 8.02; Ta -6.20 -1.89 5.18; Ta 6.47 0.86 5.18; Ta 5.50 3.60 5.18; Ta -0.35 -3.04 8.02; Ta -2.30 2.48 8.04; N -4.90 -3.00 6.63; N -5.87 -0.25 6.63; Ta 3.55 1.39 8.04; Mo -0.02 0.00 -8.94; Ta -3.27 -2.47 8.05; Mo 6.24 1.10 -6.55; Ta -4.25 0.29 8.07; N 5.83 -2.46 6.63; Mo -2.88 0.04 -8.82; Mo -6.50 -1.44 -6.53; Mo 2.74 -0.31 -8.92; Ta 4.52 -1.36 8.06; Mo 5.31 -4.08 -6.56; Mo -0.96 2.66 -8.94; Mo 0.92 -2.70 -8.93; Ta 2.58 4.13 8.03; Mo 1.86 2.35 -8.93; Mo -1.92 -2.45 -8.92; Mo -5.59 -3.97 -6.56; N -0.01 -1.39 9.45; N -0.99 1.36 9.46; N 1.92 0.83 9.46; N 6.80 2.50 6.63; Mo -3.73 2.60 -8.79; N -2.94 -0.83 9.47; Mo 3.69 -2.98 -8.89; N 2.90 -1.92 9.47; Ta -5.23 3.05 8.08; N 0.96 3.57 9.45; Mo 4.61 2.09 -8.85; Mo 5.34 -0.46 -8.71; Mo -4.65 -2.61 -8.77; Ta -6.20 -1.91 8.09; Ta 6.47 0.85 8.09; Ta 5.50 3.60 8.08; N -3.92 1.94 9.49; Mo -5.64 -0.10 -8.83; N -1.96 4.12 9.46; N 1.27 -0.99 -10.38; N 0.33 1.74 -10.39; N -1.57 -0.50 -10.41; N 4.84 0.31 9.51; N 3.87 3.06 9.49; N -0.61 -3.25 -10.40; N 3.17 1.31 -10.37; Ta -1.29 -0.31 10.90; N -2.51 2.31 -10.48; Ta 1.58 -0.83 10.91; Ta 0.62 1.91 10.90; N -4.90 -3.02 9.50; Mo -6.38 2.48 -8.77; Mo 6.32 -2.84 -8.76; N -5.87 -0.26 9.53; N 2.23 -3.71 -10.37; N 4.11 -1.41 -10.36; N -3.47 -2.64 -10.50; N -4.43 0.14 -10.47; N 5.81 -2.45 9.52; Ta -2.26 2.46 10.93; Ta 3.51 1.42 10.92; Ta -3.22 -2.49 10.93; Ta -4.21 0.28 10.96; Ta -0.33 4.66 10.90; Ta 4.48 -1.32 10.94; Ta 2.55 4.15 10.91; N 6.79 2.50 9.54; N 6.13 0.77 -10.30; N -5.39 2.88 -10.48; N 5.09 -4.15 -10.36; N -6.40 -2.07 -10.41; Ta -5.20 3.04 10.99; Ta -6.18 -1.91 11.00; Ta 5.47 3.64 10.98; Ta 6.46 0.87 11.02"}, "run_times": ["relaxations with the learned potential PET-MAD, which propose the guest's sites, 3 runs (128 to 187 atoms): 79 to 482 s each on 16 vCPUs (AMD EPYC, Intel Xeon).", "r²SCAN relaxation, 26 runs (128 to 188 atoms): 151 to 2,696 s each on 8 vCPUs (AMD EPYC, AMD EPYC 9755, Intel Xeon).", "r²SCAN single point, with a search for lower electronic states, in the DFT code, 3 runs (128 to 187 atoms): 35 to 198 s each on one H200.", "r²SCAN single point, with a search for lower electronic states, in the DFT code, 9 runs (128 to 187 atoms): 730 to 8,117 s each on 16 vCPUs (AMD EPYC, Intel Xeon).", "PBEsol stresses of the perfect crystal, for its lattice, in the DFT code (1 atoms): 5 s on 16 vCPUs (AMD EPYC).", "PBEsol single point, with a search for lower electronic states, in the DFT code, 2 runs (128 atoms): 269 to 279 s each on 16 vCPUs (AMD EPYC).", "RPBE stresses of the perfect crystal, for its lattice, in the DFT code (1 atoms): 4 s on 16 vCPUs (AMD EPYC).", "RPBE single point, with a search for lower electronic states, in the DFT code, 2 runs (128 atoms): 164 to 372 s each on 16 vCPUs (AMD EPYC).", "PBEsol single point, with a search for lower electronic states, in the DFT code, 5 runs (187 to 188 atoms): 32 to 62 s each on one H100.", "PBEsol single point, with a search for lower electronic states, in the DFT code, 2 runs (187 atoms): 28 to 43 s each on one H200.", "RPBE single point, with a search for lower electronic states, in the DFT code, 5 runs (187 to 188 atoms): 34 to 64 s each on one H100.", "RPBE single point, with a search for lower electronic states, in the DFT code, 2 runs (187 atoms): 34 to 50 s each on one H200.", "r²SCAN relaxation (187 atoms): 22 s on one H200.", "r²SCAN relaxation, 9 runs (187 to 188 atoms): 21 to 37 s each on one H100.", "r²SCAN single point, with a search for lower electronic states, in the DFT code, 4 runs (187 to 188 atoms): 235 to 406 s each on one H100."]}